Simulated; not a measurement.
{"formula": "C14H14N8S4", "space_group": "P2_1/c", "property": "band gap", "method": {"name": "HSE06, without phonons or spin–orbit coupling, but for the values that name the coupling", "program": "dft", "known_error": ""}, "notes": ["HSE06's band edges were sought on its k-mesh, at points where the ground state's bands lie at or near their edges, and where its own levels pointed to a narrower gap. So a place that symmetry doesn't fix is usually taken from those bands, and is only rough.", "Coordinates of k are in the reciprocal axes of the conventional cell."], "values": {"band_gap_eV": 2.95, "gap_type": "direct", "valence_top_at": "near k = (0.2, 0, −0.53)", "conduction_bottom_at": "near k = (0.2, 0, −0.53)", "least_direct_gap_eV": 2.95, "band_gap_with_spin_orbit_eV": 2.95}, "structure": {"cell": {"a": 6.992, "b": 7.731, "c": 16.654, "beta": 104.21}, "sites": [["C", "4e", 0.0264, 0.0678, 0.1244], ["C", "4e", 0.0884, 0.5353, 0.9891], ["C", "4e", 0.1414, 0.0194, 0.4178], ["C", "4e", 0.2095, 0.66, 0.0377], ["C", "4e", 0.2555, 0.2109, 0.7003], ["C", "4e", 0.3051, 0.5511, 0.8974], ["C", "4e", 0.3693, 0.7246, 0.0121], ["H", "4e", 0.0558, 0.1155, 0.3775], ["H", "4e", 0.1443, 0.0809, 0.9642], ["H", "4e", 0.1827, 0.7091, 0.0948], ["H", "4e", 0.223, 0.0599, 0.8714], ["H", "4e", 0.3486, 0.5107, 0.8419], ["H", "4e", 0.3996, 0.228, 0.6016], ["H", "4e", 0.4622, 0.6772, 0.549], ["N", "4e", 0.1143, 0.0514, 0.9024], ["N", "4e", 0.1602, 0.1101, 0.085], ["N", "4e", 0.2837, 0.233, 0.1284], ["N", "4e", 0.4175, 0.6725, 0.943], ["S", "4e", 0.0503, 0.1792, 0.218], ["S", "4e", 0.3875, 0.0607, 0.763]], "relaxed_in": "r²SCAN+rVV10", "starting_structure": "a measured one from the Crystallography Open Database"}, "ground_state": {"method": "r²SCAN+rVV10", "program": "dft", "energy_above_hull_meV_per_atom": 209, "band_gap_eV": 2.17, "magnetic_order": "none"}, "notes_on_the_results": {"notes": ["The valence bands are as high at Γ, to within 0.01 eV.", "Spin–orbit coupling doesn't change the gap in r²SCAN on this structure, and so is taken not to change HSE06's.", "The remaining notes are on the crystal's structure and ground state.", "Its volume ends 8% smaller than in the measured structure from which it began. The calculation leaves out thermal and zero-point expansion."]}, "run_times": {"this_property": ["HSE06 single point with band energies (80 atoms, 12 k-points, bands at 8 k-points): 26 s on 32 vCPUs (AMD EPYC).", "r²SCAN single point, 2 runs (80 atoms): 9 s (12 k-points) and 16 s (48 k-points) on 16 vCPUs (Intel Xeon).", "r²SCAN single point with band energies, 2 runs (80 atoms, 12 k-points): 19 s (bands at 28 k-points) and 32 s (bands at 41 k-points) on 16 vCPUs (Intel Xeon).", "r²SCAN+SOC single point with band energies (80 atoms, 12 k-points, with a search for the band edges over many further k-points): 63 s on 16 vCPUs (Intel Xeon).", "Together these used 51 vCPU-minutes.", "Of these, the runs added for a study of the band edges with spin–orbit coupling (methods run: r²SCAN, r²SCAN+SOC) used 37 vCPU-minutes.", "A calculation may also rest on runs that weren't added for it."]}}